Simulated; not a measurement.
{"formula": "LaTiSiO5", "space_group": "C2/c", "property": "relaxed structure and formation energy", "method": {"name": "r²SCAN+U (U = 1.4 eV on Ti)", "program": "dft", "known_error": "On oxides and halides with a U in our tests, it missed measured formation enthalpies by 0.03 eV per atom and volumes by 1% on average. Its competing phases and elements may have used one too. Put on one zero, their energies agreed within 0.13 meV per atom in nine of ten, but about one magnetic run in fifty ended in another state."}, "notes": ["A learned potential took the relaxation's first steps, and DFT finished it. No distortion of lower symmetry was looked for, except any that an order of spins or orbitals brings, so the crystal may be unstable against one.", "The hull is built from a list of measured and predicted phases of these elements, in the same method. Most of those were relaxed by a learned potential and then loosely by DFT, which in a few left the potential's cell as it was.", "The energies of the metals with a U, and of O₂, F₂ and Cl₂, each have a shift that is fitted to measured formation enthalpies.", "A label such as O1 counts that element's sites, in the structure's order.", "The formation energy is relative to double hcp La, Ti's fitted energy, diamond Si and O₂'s fitted energy.", "Our list of phases has no other structure of this formula, so none was compared.", "Its gap is called direct or indirect in the zone of the magnetic cell, which is twice as large as the crystal's primitive cell and folds its bands.", "In our tests on six oxides and oxyhalides of Ti or V with one d electron, the gap in r²SCAN with a U was 0.1 to 0.7 eV too narrow in three, but about 0.8 too wide in the three whose measured gaps are only 0.1 to 0.2 eV.", "r²SCAN+U can choose the wrong magnetic order, or give one to a crystal that really has none.", "A U can give moments to a compound with one d electron that really has none, as it does the metal SrVO₃, and VO₂, whose ions really pair."], "caution": "Some of these results are doubtful; see the notes after them.", "values": {"formation_energy_eV_per_atom": -3.467, "energy_above_hull_meV_per_atom": 0, "band_gap_eV": 2.11, "gap_is_direct": true, "least_direct_gap_eV": 2.11, "density_g_per_cm3": 4.91, "volume_Å3_per_atom": 12.45, "magnetic_order": "antiferromagnetic", "kind_of_order_is_decided_in_this_method": true, "net_moment_μB_per_formula_unit": 0.0, "dimensions_of_bonding": 3, "is_polar": false, "nearest_neighbours_Å": {"Si–O": 1.64, "Ti–O": 1.89, "La–O": 2.35}, "neighbours": {"La": "9 O (7 at 2.35 to 2.68 and 2 at 3.03 Å)", "Ti": "6 O (2 at 1.89, 2 at 2.16 and 2 at 2.19 Å, the nearest two 180° apart) [TiO₆ octahedron, uneven bonds, angles 84 to 96°]", "Si": "4 O at 1.64 Å [SiO₄ tetrahedron, angles 106 to 114°]", "O1": "2 Ti at 1.89 Å (134° apart) and 1 La at 2.35 Å", "O2": "1 Si at 1.64 Å, 1 Ti at 2.16 Å (Si–O–Ti 126°) and 2 La at 2.48 and 2.68 Å", "O3": "1 Si at 1.64 Å, 1 Ti at 2.19 Å (Si–O–Ti 138°) and 2 La at 2.53 and 3.03 Å"}, "shortest_distances_of_other_pairs_Å": {"La–Si": 3.16, "Ti–Si": 3.39, "Ti–Ti": 3.49, "La–Ti": 3.5}, "lowest_mixture_of_other_formulas": [{"formula": "La4Ti5Si4O22", "space_group": "P-1", "share_of_atoms": 0.833, "formation_energy_eV_per_atom": -3.458, "structure_is_from": "the Materials Project"}, {"formula": "La2Si2O7", "space_group": "P-1", "share_of_atoms": 0.131, "formation_energy_eV_per_atom": -3.584, "structure_is_from": "the Materials Project"}, {"formula": "LaTiO3", "space_group": "Pnma", "share_of_atoms": 0.03, "formation_energy_eV_per_atom": -3.576, "structure_is_from": "the Materials Project"}, {"formula": "Si", "share_of_atoms": 0.006}], "energy_above_that_mixture_meV_per_atom": -10}, "structure": {"cell": {"a": 6.694, "b": 9.146, "c": 6.986, "beta": 111.29}, "sites": [["La", "4e", 0, 0.337, 0.25], ["Ti", "4a", 0, 0, 0], ["Si", "4e", 0, 0.6827, 0.25], ["O", "4e", 0, 0.0803, 0.25], ["O", "8f", 0.1101, 0.2145, 0.6234], ["O", "8f", 0.1692, 0.4257, 0.919]], "relaxed_in": "r²SCAN+U (U = 1.4 eV on Ti)", "before_relaxation": {"source": "a calculated one from the Open Quantum Materials Database", "space_group": "C2/c", "cell": {"a": 6.668, "b": 9.09, "c": 7.015, "beta": 112.39}, "sites": [["La", "4e", 0, 0.3381, 0.25], ["Ti", "4a", 0, 0, 0], ["Si", "4e", 0, 0.6835, 0.25], ["O", "4e", 0, 0.0801, 0.25], ["O", "8f", 0.1106, 0.2138, 0.623], ["O", "8f", 0.1722, 0.4262, 0.9223]]}}, "notes_on_the_results": {"notes": ["The lowest orders that were compared lie within 1 meV per magnetic atom of each other, so in this method the crystal would order only below about 10 K, if at all, unless other pairs of spins couple more strongly.", "Through its 9 O, La shares edges with 4 La, 4 Ti and 3 Si, and corners with 2 Ti and 2 Si. Through its 6 O, Ti shares edges with 4 La, and corners with 2 La, 2 Ti (Ti–O–Ti 134°) and 4 Si. Through its 4 O, Si shares edges with 3 La, and corners with 2 La and 4 Ti.", "Occupations of the d shells' natural orbitals, out of 1 for each spin, with U = 1.4 eV on Ti: Ti, majority 0.97, 0.26, 0.15, 0.13, 0.12 and minority 0.24, 0.15, 0.11, 0.10, 0.05.", "The electrons with a U may settle in several states, and this is the lowest that a search found in this cell."]}, "run_times": {"relaxation_and_ground_state": ["The learned potential PET-MAD, first guess at the structure, which DFT may not use (16 atoms): 14 s on 4 vCPUs (AMD EPYC).", "r²SCAN+U single point, 8 runs: from 7 s (16 atoms, 48 k-points, light settings) to 25 s (32 atoms, 16 k-points, spin-polarised, light settings) on 4 vCPUs (AMD EPYC), summing to 2.5 min.", "r²SCAN+U single point, 10 runs (spin-polarised): from 8 s (32 atoms, 24 k-points, light settings) to 22 s (32 atoms, 96 k-points) on 16 vCPUs (AMD EPYC), summing to 2.3 min.", "r²SCAN+U search for the lowest filling of the orbitals, 2 runs (spin-polarised, light settings): 16 s (16 atoms, 18 k-points) and 32 s (32 atoms, 8 k-points) on 4 vCPUs (AMD EPYC).", "r²SCAN+U relaxation (16 atoms, 48 k-points, spin-polarised, 6 steps): 11 s on 16 vCPUs (AMD EPYC).", "r²SCAN+U single point with band energies, 2 runs (32 atoms, 96 k-points, spin-polarised): 32 s (bands at 30 k-points) and 49 s (bands at 70 k-points) on 16 vCPUs (AMD EPYC).", "Together these used 75 vCPU-minutes."]}}